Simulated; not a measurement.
{"formula": "Ba4PtTi2O10", "space_group": "Cmce", "property": "point defect", "of": {"defect": "La on Ba's site", "site": ["Ba", "8f", 0, 0.0306, 0.3593]}, "method": {"name": "DD-RSH-CAM supercell at one k-point, with the atoms held where r²SCAN left them after a search in PBEsol, and corrected for its size", "program": "VASP 6.6.1, with our DFT code for the band gap and the permittivities, and pydefect 0.10.1 for the correction", "known_error": "Seventeen donors' levels were 0.19 eV from measured ones on average, but the six deeper than 0.1 eV were 0.4 off and the worst 1.7."}, "notes": ["Where La has a partly filled d or f shell, its levels are less sure, since its structures and spins come from semilocal functionals, and a hybrid too can misplace such a shell.", "This La has its usual valence at a charge of +1, so at −1 the last electrons may be trapped on the host's atoms beside it. Only the nearest neighbours are listed, so longer bonds may be left out.", "The remaining notes are on the crystal's structure and ground state.", "In our tests on compounds of Rh, Ir, Pd, Pt or Au with oxygen or a halogen, the gap in r²SCAN was typically 30 to 50% narrower than HSE06's, which may itself be too wide.", "With spin–orbit coupling a gap in r²SCAN is usually too narrow, so it needn't be nearer the real one than the gap without."], "caution": "The crystal's structure or ground state is in some doubt; see the notes after the results.", "values": {"host_band_gap_eV": 5.16, "stable_charges": [1, -1], "further_charges_may_be_stable": true, "transition_levels": [{"charges": "+1/-1", "above_valence_band_eV": 3.46, "below_conduction_band_eV": 1.7}]}, "structure": {"cell": {"a": 5.786, "b": 13.403, "c": 13.134}, "sites": [["Ba", "8f", 0, 0.0306, 0.3593], ["Ba", "8f", 0, 0.2346, 0.1049], ["Pt", "4a", 0, 0, 0], ["Ti", "8f", 0, 0.1368, 0.8444], ["O", "8e", 0.25, 0.3767, 0.25], ["O", "8f", 0, 0.0352, 0.151], ["O", "8f", 0, 0.2302, 0.351], ["O", "16g", 0.2251, 0.1095, 0.9615]], "relaxed_in": "r²SCAN", "starting_structure": "a calculated one from the Materials Project"}, "ground_state": {"method": "r²SCAN", "program": "our DFT code", "energy_above_hull_meV_per_atom": 0, "magnetic_order": "none"}, "notes_on_the_results": {"notes": ["Charges from +1 to −1 were calculated, in a supercell of 102 atoms whose images lie 11.0 Å apart. There, at one mean-value k-point, away from Γ, VASP relaxed 13 defect structures with PBEsol, and then, with r²SCAN, the best at each charge that the defect held. A relaxation stops, often at its first step in the second functional, once it is predicted to gain under 4 meV more in the first or 8 meV in the second, and that gain is counted. One that runs out of steps may have up to 50 meV left. The size correction (after Kumagai and Oba) uses a static permittivity of 17 to 35 by axis. Of two sites it is on the one that is lowest at a charge of +1, by 0.29 eV in PBEsol. Its other charges were started only there, and on another site its levels may differ.", "VASP then ran DD-RSH-CAM on three of the defect's structures and on the perfect cell, with the atoms held. Those are the states that were stable in r²SCAN or might become so, with any other spin that lay lowest in PBEsol but that neither of the two could hold, and the hybrid hasn't tested any other charge. The valence-band top is the perfect cell's highest level, moved by r²SCAN's step from its k-point to the true top, and the gap of 5.2 eV is DD-RSH-CAM's by our DFT code. These values leave out spin–orbit coupling, which narrows the ground state's gap by 0.11 eV. DD-RSH-CAM's share of exact exchange falls from 100% at short range to 22% at long range, which is the inverse of the crystal's electronic permittivity, and is half way between at 0.3 Å. Where a band edge is made of d levels whose shell isn't full, DD-RSH-CAM's gap can be far too wide: by 1 to 3 eV in the monoxides from MnO to NiO (Liu et al., 2020, J. Phys.: Condens. Matter 32, 015502). In our tests it is 0.7 eV too wide in TiO₂, whose shell is empty, and in LiCoO₂, whose cobalt has no moment, it is 6.5 eV where HSE06 gives 4.2.", "As the Fermi level rises through the gap, the defect's charge goes from +1 to −1. (+1/−1) lies 3.46 eV above the valence-band top and 1.70 eV below the conduction-band bottom. It takes more than one electron at once, but there the charge 0 lies 0.08 eV higher, so near that a negative U isn't shown.", "Counting from the valence-band top, the study from r²SCAN's energies, in HSE06's gap of 3.7 eV, has (+1/−1) at 2.65 eV. That puts (+1/−1) 1.05 eV below HSE06's conduction-band bottom.", "At a charge of +1, it has 10 O at 2.47 to 3.19 Å, where Ba had 10 O at 2.68 to 3.03 Å. At a charge of −1, it has 10 O at 2.07 to 2.99 Å, where Ba had 10 O at 2.68 to 3.03 Å, and one O atom has moved 1.0 Å towards the defect's site.", "The remaining notes are on the crystal's structure and ground state.", "The ground state's band edges weren't searched for again with spin–orbit coupling, so its gap with that may be too wide."]}, "run_times": {"this_property": ["Our DFT code, r²SCAN DFPT permittivity and Born charges with their ground state (34 atoms, 30 k-points, further k-points of its own for the field's response): 55 s on 16 vCPUs (AMD EPYC).", "Our DFT code, RPA@r²SCAN dielectric matrix at one q-point with its ground state (34 atoms, 3 k-points, 2,124 empty bands, 100 eV screening cutoff): 1.7 min on 16 vCPUs (Intel Xeon).", "Our DFT code, DD-RSH-CAM single point (34 atoms, 24 k-points): 2.8 min on 32 vCPUs (AMD EPYC).", "Our DFT code, DD-RSH-CAM's screened stand-in single point with band energies (34 atoms, 24 k-points, bands at 1 k-point): 3.2 min on 32 vCPUs (AMD EPYC).", "Our DFT code, HSE06 single point with band energies (34 atoms, 24 k-points, bands at 1 k-point): 3.3 min on 32 vCPUs (AMD EPYC).", "Our DFT code, r²SCAN single point with band energies (34 atoms, 75 k-points, bands at 4 k-points): 15 s on 16 vCPUs (AMD EPYC).", "Our DFT code, r²SCAN DFPT Γ-point phonons, permittivity and Born charges with their ground state (34 atoms, 30 k-points, further k-points of its own for the field's response): 3.3 min on 16 vCPUs (AMD EPYC).", "pydefect, finite-size charge corrections, 14 runs: 2 to 3 s each on 4 vCPUs (AMD EPYC), summing to 40 s.", "Its runs, timed or not, include those on the perfect crystal, and the semilocal search for the defect's structures."]}}